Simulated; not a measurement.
{"formula": "RbK3Mo2O8", "space_group": "P-3m1", "property": "electric field gradients and quadrupole couplings", "method": {"name": "r²SCAN", "program": "dft", "known_error": "In our tests on 74 crystals, 83 quadrupole couplings of various elements lay typically 10% from the measured ones, and within 25% four times in five, though small ones can be far off."}, "notes": ["The gradients are for atoms at rest. Vzz is the tensor's principal value of largest size. A coupling is the size of eQVzz/h, for the isotope's tabulated quadrupole moment Q (Stone, IAEA, INDC(NDS)-0833, 2021). A site's number counts its element's sites in the structure's order.", "The remaining notes are on the crystal's structure and ground state.", "In a wide-gap oxide of Ti, V, Nb, Ta, Mo or W, the gap in r²SCAN is typically 0 to 15% below the measured edge of absorption, by our tests."], "structure": {"cell": {"a": 6.233, "c": 8.288}, "sites": [["Rb", "1a", 0, 0, 0], ["K", "1b", 0, 0, 0.5], ["K", "2d", "1/3", "2/3", 0.1809], ["Mo", "2d", "1/3", "2/3", 0.6917], ["O", "2d", "1/3", "2/3", 0.4799], ["O", "6i", 0.1799, 0.8201, 0.7676]], "relaxed_in": "r²SCAN", "starting_structure": "a calculated one from the Alexandria database"}, "values": {"sites": {"Rb": {"Vzz_1e21_V_per_m2": -10.5, "asymmetry": 0.0, "isotope": "87Rb", "quadrupole_coupling_size_MHz": 33.8, "highest_NQR_line_MHz": 16.9}, "K1": {"Vzz_1e21_V_per_m2": -2.26, "asymmetry": 0.0, "Vzz_axis": "along c", "isotope": "39K", "quadrupole_coupling_size_MHz": 3.29, "highest_NQR_line_MHz": 1.64}, "K2": {"Vzz_1e21_V_per_m2": -1.35, "asymmetry": 0.0, "Vzz_axis": "along c (towards a neighbouring O)", "isotope": "39K", "quadrupole_coupling_size_MHz": 1.97, "highest_NQR_line_MHz": 0.983}, "Mo": {"Vzz_1e21_V_per_m2": -3.22, "asymmetry": 0.0, "isotope": "95Mo", "quadrupole_coupling_size_MHz": 1.72, "highest_NQR_line_MHz": 0.515}, "O1": {"Vzz_1e21_V_per_m2": 0.81, "asymmetry": 0.0, "isotope": "17O", "quadrupole_coupling_size_MHz": 0.498, "highest_NQR_line_MHz": 0.15}, "O2": {"Vzz_1e21_V_per_m2": 0.8, "asymmetry": 0.78, "isotope": "17O", "quadrupole_coupling_size_MHz": 0.493, "highest_NQR_line_MHz": 0.135}}}, "ground_state": {"method": "r²SCAN", "program": "dft", "energy_above_hull_meV_per_atom": 53, "magnetic_order": "none"}, "run_times": {"this_property": ["r²SCAN single point with electric field gradients (14 atoms, 144 k-points): 19 s on 4 vCPUs (Intel Xeon)."]}}